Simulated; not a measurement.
{"formula": "Ag3O2(CO3)2", "space_group": "P2_1/c", "property": "band gap and magnetic moments under pressure", "method": {"name": "r²SCAN, from cells of slightly less and more volume with the shape and atoms relaxed, at 0 K", "program": "dft", "known_error": "In our tests of r²SCAN on nine mostly stiff crystals without moments, the gap's dE/d ln V was on average 1.0 eV from the measured one and its dE/dP 7 meV per GPa, though a soft crystal's error per GPa can be many times that, and those tests say nothing of a magnet's slopes."}, "notes": ["The remaining notes are on the crystal's structure and ground state.", "r²SCAN can choose the wrong magnetic order, or give one to a crystal that really has none."], "caution": "Some of these results are doubtful; see the notes after them.", "values": {"gap_slope_with_pressure_meV_per_GPa": 50.8, "gap_slope_with_log_volume_eV": -2.0, "least_direct_gap_slope_with_log_volume_eV": -0.78, "log_moment_slope_with_log_volume": -0.14, "hydrostatic_bulk_modulus_GPa": 39.3}, "structure": {"cell": {"a": 5.149, "b": 5.999, "c": 11.204, "beta": 91.95}, "sites": [["Ag", "2a", 0, 0, 0], ["Ag", "4e", 0.2441, 0.0081, 0.5908], ["C", "4e", 0.3274, 0.6842, 0.3202], ["O", "4e", 0.0711, 0.1845, 0.4553], ["O", "4e", 0.1099, 0.5799, 0.3321], ["O", "4e", 0.4155, 0.7062, 0.2161], ["O", "4e", 0.4494, 0.7378, 0.9124]], "relaxed_in": "r²SCAN", "starting_structure": "a guess, made by putting other elements into another crystal's structure, and relaxing or resizing it with learned potentials"}, "ground_state": {"method": "r²SCAN", "program": "dft", "energy_above_hull_meV_per_atom": 55, "band_gap_eV": 0.18, "magnetic_order": "antiferromagnetic"}, "notes_on_the_results": {"notes": ["With 1% less and more volume (steps of 0.01 in ln V), and the shape and atoms relaxed, in the same magnetic order, the pressure changes by +0.40 and −0.39 GPa, which is a bulk modulus of 39.3 GPa. Each 1% of volume changes a by 0.78%, b by 0.31% and c by −0.08%, and the angles too.", "The r²SCAN gap changes by +20 meV when squeezed and by −20 meV when stretched, so dE/d ln V is −2.00 eV and dE/dP is 50.8 meV per GPa.", "The least direct gap changes by +8 meV when squeezed and by −8 meV when stretched, so its dE/d ln V is −0.78 eV and its dE/dP is 19.9 meV per GPa.", "The integral of the spin density's size, which is 0.08 μB per atom, changes by +0.13% when squeezed and by −0.15% when stretched, so d ln m/d ln V is −0.14.", "A slope of under 1 eV in the volume is within the method's error, so even its sign is unsure.", "The remaining notes are on the crystal's structure and ground state.", "In r²SCAN, a gap as narrow as this crystal's is often half the real one, or less."]}, "run_times": {"this_property": ["r²SCAN relaxation in a fixed cell, 9 runs (52 atoms, 60 k-points, spin-polarised): from 47 s (2 steps) to 2.0 min (6 steps) on 16 vCPUs (AMD EPYC), summing to 10 min.", "r²SCAN single point with band energies, 3 runs (52 atoms, 60 k-points, spin-polarised): from 1.9 min (bands at 86 k-points) to 2.7 min (bands at 87 k-points) on 16 vCPUs (AMD EPYC), summing to 6.7 min.", "Together these used 4.6 vCPU-hours."]}}